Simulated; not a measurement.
{"material": "amorphous Sb₄₂Ge₂₅Te₃₃", "family": "selector and phase-change alloys", "design": {"base": "Sb", "second": "Te", "second_percent": 33, "third": "Ge", "third_percent": 25, "fourth": null, "fourth_percent": 0}, "nominal_atomic_percent": {"Ge": 25.0, "Sb": 42.0, "Te": 33.0}, "method": "One cell of this glass, which learned potentials quenched from the melt and DFT then relaxed. One cell's values scatter about the glass's. The melts were cooled under a load, which was chosen to bring six trial glasses near their measured densities. So fast a quench leaves more disorder than a real glass has, and the composition may really crystallise or unmix. VASP then calculated the cells in r²SCAN+rVV10 at one k-point, without spin. A cell counts as relaxed if no force is over 0.15 eV/Å. A learned potential proposes how the ions follow a strain or a field, and directions in which it slides are pinned. That can leave one cell's modulus a fifth too high. The moduli are Voigt's averages, an upper bound. Neighbours are counted within 0.4 Å of the sum of their covalent radii but not across four-membered rings, and their means are over the atoms. The mean bond length averages each kind of bond's median. The formation energy is from the elements' crystals and molecules, whose runs had their own cutoff and k-meshes, with no correction. The electrons' responses are plain r²SCAN's. The spectrum is of independent electrons on a finer mesh, with the empty bands raised by HSE06's shift. Tauc's line is fitted where α is 100,000 to 400,000 per cm. The index is at 1550 nm, from that spectrum alone. The index leaves out the defects' absorption, below the Tauc gap or under 0.25 eV in r²SCAN. A nearly gapless cell's index can be a fifth from the others'.", "check_against_measurements": {"summary": "Against measurements on chalcogenide films and glasses, this method's mean error, and its root-mean-square error in a change, were: density 3% low and 4% (32 cases, and 1 with no value); Young's modulus 14% low and 20% (32 cases); index 7% high and 11% (18 cases); dielectric constant κ 4% high and 24% (8 cases, and 2 with no value); Tauc gap 22% low and 29% (27 cases). Over amorphous materials of all sorts, they were 1% high and 2% for 50 bond lengths, and 1% high and 13% for 53 coordination numbers. Between like materials the Tauc gap did no better than predicting no change. There were too few cases to judge dielectric constant κ. No formation energy or thermal conductivity was compared.", "properties": {"density": {"bar": "met", "least_change_taken_as_resolved": "10%"}, "Young's modulus": {"bar": "missed, with an error in a change of 20%, against a bar of 13% and 44% for predicting no change", "least_change_taken_as_resolved": "22%"}, "refractive index": {"bar": "missed, with an error in a change of 11%, against a bar of 3.5% and 22% for predicting no change", "least_change_taken_as_resolved": "13%"}, "mean bond length": {"bar": "missed, with an error in a change of 2.7% among films, against a bar of 2% and 22% for predicting no change", "least_change_taken_as_resolved": "4%"}, "mean coordination number": {"bar": "missed, with an error in a change of 13% (15% among films), against a bar of 10% and 69% for predicting no change", "least_change_taken_as_resolved": "17%"}}, "failed": {"Tauc gap, between like materials": "an error in a change of 29%, against a bar of 9% and 24% for predicting no change"}}, "atoms_in_the_cell": {"Ge": 25, "Sb": 42, "Te": 33}, "density_g_per_cm3": 5.819, "youngs_modulus_gpa": 32.859, "mean_coordination": 2.98, "mean_bond_length_angstrom": 2.78, "formation_energy_ev_per_atom": 0.087, "refractive_index": 5.527, "tauc_gap_ev": 0.453, "bulk_modulus_gpa": 22.137, "shear_modulus_gpa": 13.116, "hse06_gap_between_levels_at_gamma_ev": 0.667, "failures": ["It gave no response to a field. Its Born charges missed their sum rule by over 0.1 e an atom, as a stalled run's can, and it is left out."], "structure_from_the_learned_potential": {"cubic_cell_side_angstrom": 14.545, "positions_angstrom": {"Ge": [[9.965, 1.903, 2.346], [6.584, 4.6, 7.844], [0.274, 5.956, 4.125], [6.299, 2.031, 13.457], [5.724, 10.983, 9.221], [8.185, 8.842, 3.998], [13.527, 9.795, 5.759], [4.262, 4.757, 5.157], [7.599, 6.764, 5.075], [12.709, 3.084, 5.67], [7.029, 0.172, 4.752], [12.129, 12.38, 11.579], [0.341, 6.774, 12.68], [4.907, 2.453, 10.148], [5.908, 5.738, 3.678], [5.135, 9.691, 12.488], [14.501, 3.438, 0.914], [11.26, 9.619, 9.004], [9.722, 10.129, 5.424], [6.053, 9.659, 3.109], [13.683, 13.864, 5.853], [0.383, 6.99, 1.83], [6.42, 12.613, 5.866], [8.7, 3.571, 7.105], [5.133, 2.916, 6.583]], "Sb": [[9.701, 7.914, 7.714], [5.348, 1.089, 1.522], [0.84, 14.332, 13.865], [0.631, 11.079, 3.985], [3.063, 13.076, 3.315], [8.617, 6.771, 12.717], [4.589, 7.587, 2.248], [4.493, 0.949, 4.381], [12.471, 0.288, 8.607], [3.371, 6.331, 10.298], [14.41, 1.725, 10.186], [7.525, 12.948, 10.838], [7.959, 14.527, 2.252], [10.498, 10.657, 1.001], [4.778, 6.755, 12.757], [3.488, 6.77, 6.667], [10.083, 10.645, 11.184], [2.745, 9.096, 11.013], [8.745, 0.923, 6.752], [6.7, 0.707, 9.146], [13.357, 1.903, 13.584], [1.701, 0.665, 8.278], [1.398, 4.62, 11.49], [2.372, 6.708, 14.526], [9.597, 5.0, 5.092], [7.951, 10.971, 14.039], [9.769, 8.046, 2.031], [0.095, 9.955, 13.595], [9.779, 6.011, 9.895], [13.188, 12.451, 14.101], [13.64, 8.973, 9.923], [9.72, 4.576, 1.961], [6.446, 4.601, 10.514], [2.703, 3.836, 0.725], [10.992, 8.503, 12.881], [12.37, 6.627, 11.08], [13.866, 12.363, 9.485], [6.517, 11.836, 1.747], [13.334, 13.204, 3.178], [6.316, 7.238, 7.351], [11.74, 6.217, 6.594], [4.187, 13.02, 0.635]], "Te": [[10.76, 3.636, 8.722], [3.912, 1.514, 12.312], [10.783, 14.545, 10.949], [7.092, 3.618, 2.768], [3.397, 9.892, 8.431], [8.131, 2.446, 11.247], [1.505, 13.419, 10.92], [3.119, 3.197, 8.333], [13.004, 4.057, 3.136], [1.285, 12.386, 6.495], [0.484, 1.629, 5.69], [6.92, 8.801, 10.58], [12.121, 7.974, 4.376], [10.981, 1.162, 4.728], [8.147, 11.328, 7.284], [2.62, 8.134, 4.301], [8.321, 13.819, 13.411], [2.271, 4.035, 3.586], [4.847, 12.298, 11.548], [0.968, 0.38, 2.254], [5.753, 4.597, 14.247], [4.672, 10.832, 5.001], [0.121, 8.127, 7.46], [10.252, 12.026, 3.541], [2.671, 10.107, 0.121], [4.76, 13.555, 7.671], [13.325, 5.75, 0.096], [7.394, 7.908, 0.489], [11.425, 0.579, 0.626], [14.153, 4.495, 9.304], [13.681, 9.289, 1.669], [9.843, 4.323, 13.67], [11.843, 11.38, 7.124]]}}, "structure_relaxed_by_dft": {"cubic_cell_side_angstrom": 14.704, "positions_angstrom": {"Ge": [[10.042, 1.809, 2.381], [6.597, 4.553, 7.882], [0.449, 6.152, 4.13], [6.539, 2.086, 13.645], [5.214, 11.163, 8.99], [8.24, 8.977, 4.018], [13.671, 9.958, 5.889], [4.196, 4.667, 5.264], [7.548, 6.853, 5.021], [12.49, 3.209, 5.775], [6.994, 0.032, 4.753], [12.52, 12.466, 11.703], [0.44, 6.94, 12.753], [4.997, 2.352, 10.344], [5.793, 5.702, 3.737], [5.382, 9.814, 12.557], [14.419, 3.552, 0.658], [11.336, 9.778, 9.116], [9.799, 10.291, 5.499], [6.048, 9.758, 3.182], [13.803, 13.989, 5.952], [0.369, 7.121, 1.798], [6.536, 12.647, 5.986], [8.738, 3.631, 6.993], [5.183, 2.778, 6.619]], "Sb": [[9.76, 8.024, 7.844], [5.505, 1.592, 1.814], [0.844, 14.693, 13.86], [0.762, 11.127, 4.188], [3.029, 13.225, 3.113], [8.642, 7.118, 12.664], [4.572, 7.639, 2.293], [4.423, 0.823, 4.426], [12.565, 0.284, 8.87], [3.595, 6.328, 10.547], [14.4, 2.018, 10.291], [7.756, 13.045, 10.899], [7.95, 14.658, 2.231], [10.468, 11.011, 1.127], [4.784, 6.827, 13.113], [3.496, 6.707, 6.808], [10.4, 10.788, 11.427], [2.857, 9.083, 11.312], [8.776, 0.933, 6.665], [6.917, 0.715, 9.335], [13.004, 1.892, 13.685], [1.543, 0.734, 8.513], [1.41, 4.707, 11.491], [2.351, 6.538, 14.68], [9.637, 5.163, 5.026], [7.933, 11.108, 14.268], [9.865, 8.286, 1.983], [0.52, 10.12, 13.645], [9.911, 5.99, 9.893], [13.658, 12.575, 14.152], [13.691, 8.972, 10.02], [10.432, 4.466, 1.861], [6.516, 4.561, 10.585], [2.504, 3.747, 0.731], [11.183, 8.537, 13.037], [12.436, 6.618, 11.174], [14.199, 12.553, 9.55], [6.366, 11.992, 1.769], [13.526, 13.131, 3.276], [6.344, 7.227, 7.369], [11.805, 6.468, 6.536], [4.07, 13.063, 0.398]], "Te": [[10.864, 3.585, 8.588], [4.112, 1.484, 12.604], [11.027, 14.639, 11.275], [7.168, 3.615, 2.989], [2.65, 10.361, 8.857], [8.277, 2.487, 11.422], [1.615, 13.786, 11.1], [3.205, 3.082, 8.478], [13.124, 3.972, 3.024], [1.519, 12.801, 6.35], [0.119, 1.83, 5.976], [7.33, 8.805, 10.798], [12.207, 8.291, 4.402], [11.045, 1.066, 4.82], [8.409, 11.645, 7.449], [2.687, 8.064, 4.443], [8.369, 13.9, 13.531], [2.131, 3.978, 3.635], [5.04, 12.344, 11.45], [0.869, 0.232, 2.333], [5.97, 4.628, 14.369], [4.761, 10.854, 5.217], [0.0, 8.154, 7.522], [9.966, 12.255, 3.608], [3.089, 10.397, 0.225], [4.901, 13.686, 7.836], [13.47, 5.984, 0.011], [7.486, 8.032, 0.483], [11.743, 0.342, 0.983], [14.396, 4.682, 9.195], [14.071, 9.497, 1.539], [10.629, 3.888, 13.837], [12.039, 11.58, 7.283]]}}, "run_times": ["melt and quench on a learned NEP in LAMMPS, and an anneal on PET-MAD-S 1.6, 6 runs (100 atoms): 655 to 1,111 s each on 4 vCPUs (AMD EPYC, Intel Xeon).", "r²SCAN+rVV10 relaxation in VASP, 6 runs (100 atoms): 522 to 984 s each on 16 vCPUs (AMD EPYC, Intel Xeon).", "r²SCAN response to a field in VASP (100 atoms): 9,656 s on 16 vCPUs (AMD EPYC).", "r²SCAN+rVV10 elastic constants in VASP, 6 runs (100 atoms): 825 to 1,583 s each on 16 vCPUs (AMD EPYC, Intel Xeon).", "HSE06 levels in VASP, 4 runs (100 atoms): 165 to 233 s each on 16 vCPUs (AMD EPYC).", "r²SCAN optical spectrum in VASP, 4 runs (100 atoms): 552 to 777 s each on 16 vCPUs (AMD EPYC).", "r²SCAN response to a field in VASP, with no result, 3 runs: 87 to 6,903 s each on 16 vCPUs (AMD EPYC, Intel Xeon)."]}